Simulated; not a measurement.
{"material": "amorphous SiO₂/largely crystalline HfO₂ with an oxide layer of 75% In and 25% Sr", "family": "dipole layers between amorphous silica and largely crystalline hafnia", "design": {"dopant": "In", "codopant": "Sr", "share": 25}, "added_cations_1e14_per_cm2": {"In": 5.44, "Sr": 1.81}, "method": "Learned potentials made this structure. NEP89 quenched the two films, and PET-MAD relaxed them, and then, with every mass set to 25 u, melted the middle of the stack at 5000 K, held it at 3200 K for 4.5 ps, cooled it to 1400 K in 9 ps and then to 100 K, and relaxed it. r²SCAN at 500 eV (PAW, Γ point, dipole correction) then relaxed it for up to 12 steps, towards 0.12 eV/Å. Atoms tagged 0 stayed where the potentials put them, and those tagged 2 moved as one body. The undoped stacks' and crystalline oxides' values were calculated beforehand in the DFT code, with the same PAW files. A threshold shift is the vacuum step of a blank, which is the same stack with a layer of HfO₂, less this stack's.", "check_against_measurements": "This method missed its check: for six elements, differences between mean shifts were 0.32 V off, where 0.25 was allowed and predicting no change gives 0.44. That supports a large change's direction, and not its size. The other quantities are unchecked. No measured shift was compared for In. Measured with Sr alone, in other stacks: the most negative of five caps of unknown dose (Kirsch et al., Applied Physics Letters, 2008), whose shifts were 0.25 to 0.6 V in size (Sivasubramani et al., VLSI Symposium 2007).", "limits": "There is no silicon channel, gate metal or fixed charge, and the layer was put at the interface by hand. The potentials have no explicit long-range electrostatics. PET-MAD's energies favour large dipoles more than r²SCAN's do, so it probably exaggerates differences between layers. The slab's free faces can set its gap. The melt's height is fixed by an assumed volume for each oxide, which the added thickness mostly repeats.", "note": "This is one small glass. Its step scatters from glass to glass by 0.6 to 1.2 V, depending on the layer, so only the mean of many is a prediction. A state's shares are as the DFT code divides it among the atoms, and another division would give other shares.", "zero_of_the_shifts": "The blank only adds HfO₂ to HfO₂, which should shift nothing, yet its vacuum step lies 0.26 ± 0.05 V from that of the stack with no layer, for an unknown cause. So the zero of these shifts is unsure by about that much, and those from the blank were mostly more negative than the measured ones.", "threshold_shift_of_all_cells_V": {"mean": -0.549, "standard_error": 0.076, "cells": 127, "mean_from_the_stack_with_no_layer": -0.278}, "r2SCAN": {"vacuum_step_hafnia_less_silica_eV": -0.933, "slab_gap_eV": 3.101, "highest_filled_state_shares": {"O": 0.96, "Si": 0.0, "Hf": 0.02, "In": 0.01, "Sr": 0.0}, "lowest_empty_state_shares": {"O": 0.56, "Si": 0.02, "Hf": 0.04, "In": 0.37, "Sr": 0.01}, "threshold_shift_V": -0.858, "largest_force_left_eV_per_angstrom": 0.077, "dopants": {"In": {"effective_coordination_number": 4.28, "oxygen_bond_angstrom": 2.072, "share_of_its_oxygens_on_Si": 0.43, "share_of_its_oxygens_on_Hf": 0.57}, "Sr": {"effective_coordination_number": 5.43, "oxygen_bond_angstrom": 2.539, "share_of_its_oxygens_on_Si": 0.73, "share_of_its_oxygens_on_Hf": 0.36}}, "Si_O_Si_bridges": 42, "oxygens_on_one_Si": 12, "O_O_bonds": 0}, "structure_from_the_learned_potentials": {"cell_angstrom": [10.5, 10.5, 29.0], "elements": "O O Si O Si O Si O O O O Si O Si O O Si O O O O O O Si O O O O Si O O O Si Si Si O O Si O O Si O Si O O Si Si O O Si O Si Si O Si Si O O O O O O O O O O O Si O O Si Si Hf O O Hf O Hf Hf O O O O O O Hf O Hf O O O O O Hf Hf O Hf Hf O O Hf Hf O O Hf Hf Hf O O Hf O Hf O O O O O O Hf Hf O O O Hf O Hf O O O O O O O O O O O O Hf O O O Hf Hf In Sr In O O O In O O O O O Sr O In O O In In", "tags": "1110001100010010101011111100111101111010010011000101000010111001101101012222221122122222112122221221112112112121112222121212112111211111211211211111111111111111111", "positions_angstrom": [[6.204, 2.692, 10.342], [3.795, 6.962, 9.229], [1.359, 5.698, 10.816], [10.055, 2.446, 9.103], [4.059, 4.326, 6.153], [10.076, 6.903, 7.945], [1.154, 10.393, 14.365], [6.225, 0.403, 11.382], [9.13, 8.247, 6.066], [6.52, 6.773, 7.908], [8.006, 0.011, 5.998], [4.163, 7.839, 10.57], [5.602, 4.932, 6.087], [1.937, 6.441, 5.845], [1.183, 7.036, 9.86], [5.473, 0.71, 6.735], [7.945, 5.316, 12.119], [7.048, 4.171, 8.14], [8.902, 6.723, 12.066], [9.766, 10.467, 7.851], [8.766, 0.534, 10.369], [5.647, 8.311, 10.08], [2.9, 8.829, 10.903], [2.657, 1.28, 9.555], [5.147, 4.905, 9.746], [10.488, 8.793, 11.185], [3.003, 5.303, 5.307], [2.064, 6.485, 7.47], [7.808, 0.254, 11.628], [6.575, 5.519, 12.943], [2.757, 4.992, 10.304], [4.646, 2.61, 15.958], [3.913, 1.186, 6.579], [8.979, 8.121, 11.223], [6.552, 4.123, 9.685], [4.722, 2.43, 12.588], [1.549, 5.935, 12.368], [9.46, 9.825, 6.361], [7.631, 4.906, 10.58], [7.665, 1.368, 8.193], [1.809, 9.397, 6.102], [8.209, 7.884, 9.804], [6.841, 5.403, 7.084], [6.835, 9.361, 8.111], [8.078, 9.198, 12.091], [0.474, 2.999, 10.323], [6.793, 7.977, 8.967], [0.389, 10.054, 5.577], [3.007, 0.001, 5.87], [5.258, 1.7, 11.229], [3.948, 2.685, 5.861], [3.74, 5.332, 9.064], [1.074, 7.456, 8.306], [0.328, 6.162, 5.54], [9.141, 1.09, 8.867], [9.542, 6.713, 6.418], [1.559, 10.101, 12.793], [3.537, 4.511, 7.634], [3.986, 1.112, 10.448], [1.984, 2.706, 9.789], [0.229, 4.606, 10.395], [3.166, 1.264, 8.025], [1.465, 8.93, 7.665], [0.269, 2.228, 11.691], [2.285, 0.885, 15.066], [2.218, 7.992, 5.34], [8.081, 1.033, 13.04], [1.966, 7.897, 15.98], [8.254, 5.712, 6.305], [1.526, 0.198, 10.07], [6.946, 0.243, 7.241], [1.465, 9.56, 11.24], [10.004, 8.837, 23.256], [3.0, 2.339, 21.687], [8.249, 4.743, 23.682], [8.252, 0.929, 22.167], [9.998, 2.342, 21.684], [4.751, 0.929, 22.17], [0.79, 2.398, 16.22], [6.513, 1.313, 18.053], [3.0, 7.587, 21.67], [1.252, 9.981, 23.688], [6.978, 9.339, 18.97], [8.255, 9.986, 23.688], [10.002, 5.06, 21.868], [6.502, 8.838, 23.26], [6.5, 10.314, 21.878], [1.253, 6.175, 22.15], [2.28, 3.556, 16.922], [8.246, 6.68, 20.032], [4.748, 9.985, 23.693], [10.363, 1.15, 17.792], [10.007, 7.588, 21.668], [3.002, 3.593, 23.268], [6.501, 3.596, 23.264], [8.249, 2.3, 23.64], [3.046, 7.348, 19.413], [10.0, 3.594, 23.266], [10.003, 10.314, 21.872], [1.147, 1.083, 20.06], [4.421, 4.248, 16.973], [6.377, 7.498, 19.445], [4.753, 2.298, 23.644], [4.422, 3.49, 19.028], [2.928, 2.311, 19.593], [1.252, 0.928, 22.166], [10.004, 2.558, 19.441], [8.479, 1.181, 19.905], [1.251, 7.539, 23.626], [8.294, 0.046, 18.127], [1.252, 4.737, 23.684], [1.231, 10.121, 18.54], [10.374, 0.846, 14.663], [6.626, 8.012, 14.48], [6.502, 5.061, 21.862], [8.254, 7.545, 23.622], [6.497, 2.34, 21.683], [3.003, 5.058, 21.87], [10.109, 7.533, 19.597], [8.252, 6.178, 22.148], [1.329, 3.605, 19.481], [4.753, 4.742, 23.684], [4.534, 8.587, 18.91], [3.001, 8.836, 23.258], [0.346, 3.483, 14.722], [8.19, 5.155, 17.758], [1.247, 2.294, 23.641], [4.761, 6.385, 20.09], [3.311, 7.896, 15.128], [8.29, 3.73, 19.401], [6.504, 7.59, 21.67], [8.075, 10.356, 16.231], [2.952, 0.766, 18.21], [8.414, 5.311, 15.79], [4.806, 5.346, 15.338], [1.247, 6.25, 19.897], [4.755, 7.544, 23.622], [6.4, 4.055, 17.705], [6.386, 2.785, 19.362], [3.001, 10.312, 21.874], [6.859, 6.65, 17.741], [4.775, 1.252, 20.122], [4.752, 6.176, 22.149], [1.222, 5.125, 17.945], [4.696, 8.332, 13.775], [10.408, 5.816, 14.202], [7.339, 9.976, 14.462], [9.803, 9.187, 18.509], [5.282, 10.296, 14.067], [4.409, 7.208, 12.053], [9.664, 2.436, 13.345], [3.136, 5.831, 18.035], [1.435, 8.757, 19.92], [8.885, 4.296, 12.898], [10.159, 3.656, 17.492], [1.272, 6.436, 16.135], [4.077, 4.939, 12.794], [2.126, 8.523, 17.498], [6.696, 6.027, 15.026], [0.956, 8.967, 15.152], [9.954, 6.205, 18.103], [5.002, 10.474, 18.502], [4.201, 1.472, 14.417]]}, "structure_after_r2SCAN": {"cell_angstrom": [10.5, 10.5, 29.0], "elements": "O O Si O Si O Si O O O O Si O Si O O Si O O O O O O Si O O O O Si O O O Si Si Si O O Si O O Si O Si O O Si Si O O Si O Si Si O Si Si O O O O O O O O O O O Si O O Si Si Hf O O Hf O Hf Hf O O O O O O Hf O Hf O O O O O Hf Hf O Hf Hf O O Hf Hf O O Hf Hf Hf O O Hf O Hf O O O O O O Hf Hf O O O Hf O Hf O O O O O O O O O O O O Hf O O O Hf Hf In Sr In O O O In O O O O O Sr O In O O In In", "tags": "1110001100010010101011111100111101111010010011000101000010111001101101012222221122122222112122221221112112112121112222121212112111211111211211211111111111111111111", "positions_angstrom": [[6.347, 2.688, 10.359], [3.872, 6.917, 9.148], [1.402, 5.69, 10.796], [10.055, 2.446, 9.103], [4.059, 4.326, 6.153], [10.076, 6.903, 7.945], [1.426, 10.321, 14.27], [6.296, 0.397, 11.362], [9.13, 8.247, 6.066], [6.52, 6.773, 7.908], [8.006, 0.011, 5.998], [4.201, 7.777, 10.496], [5.602, 4.932, 6.087], [1.937, 6.441, 5.845], [1.202, 7.03, 9.849], [5.473, 0.71, 6.735], [8.04, 5.33, 12.093], [7.048, 4.171, 8.14], [9.014, 6.726, 12.011], [9.766, 10.467, 7.851], [8.821, 0.498, 10.345], [5.664, 8.335, 10.069], [2.956, 8.769, 10.805], [2.709, 1.299, 9.558], [5.16, 4.828, 9.756], [10.536, 8.817, 11.131], [3.003, 5.303, 5.307], [2.064, 6.485, 7.47], [7.878, 0.267, 11.609], [6.709, 5.573, 12.957], [2.783, 4.988, 10.282], [5.175, 2.354, 15.932], [3.913, 1.186, 6.579], [9.04, 8.124, 11.181], [6.603, 4.132, 9.694], [4.847, 2.417, 12.582], [1.63, 5.96, 12.333], [9.46, 9.825, 6.361], [7.67, 4.965, 10.55], [7.665, 1.368, 8.193], [1.809, 9.397, 6.102], [8.22, 7.901, 9.79], [6.841, 5.403, 7.084], [6.835, 9.361, 8.111], [8.145, 9.2, 12.078], [0.514, 2.993, 10.292], [6.793, 7.977, 8.967], [0.389, 10.054, 5.577], [3.007, 0.001, 5.87], [5.355, 1.715, 11.205], [3.948, 2.685, 5.861], [3.778, 5.291, 9.061], [1.074, 7.456, 8.306], [0.328, 6.162, 5.54], [9.141, 1.09, 8.867], [9.542, 6.713, 6.418], [1.73, 10.022, 12.706], [3.537, 4.511, 7.634], [4.062, 1.176, 10.423], [2.013, 2.719, 9.735], [0.267, 4.597, 10.396], [3.166, 1.264, 8.025], [1.465, 8.93, 7.665], [0.366, 2.178, 11.638], [2.587, 0.808, 14.934], [2.218, 7.992, 5.34], [8.22, 1.05, 12.995], [2.401, 7.748, 15.716], [8.254, 5.712, 6.305], [1.609, 0.191, 10.042], [6.946, 0.243, 7.241], [1.545, 9.519, 11.168], [10.549, 8.646, 22.93], [3.545, 2.149, 21.361], [8.794, 4.553, 23.357], [8.797, 0.739, 21.842], [10.543, 2.151, 21.358], [5.296, 0.739, 21.845], [1.174, 2.307, 15.964], [7.096, 1.176, 17.758], [3.545, 7.396, 21.345], [1.797, 9.791, 23.362], [7.518, 9.191, 18.713], [8.8, 9.795, 23.363], [10.547, 4.869, 21.542], [7.047, 8.648, 22.934], [7.045, 10.123, 21.552], [1.798, 5.984, 21.825], [2.741, 3.405, 16.621], [8.766, 6.442, 19.652], [5.293, 9.794, 23.367], [10.856, 1.014, 17.529], [10.552, 7.397, 21.342], [3.547, 3.402, 22.943], [7.046, 3.405, 22.938], [8.794, 2.109, 23.314], [3.586, 7.21, 19.103], [10.545, 3.403, 22.94], [10.548, 10.123, 21.546], [1.686, 0.886, 19.744], [4.89, 4.058, 16.844], [6.894, 7.36, 19.13], [5.298, 2.107, 23.318], [4.927, 3.33, 18.869], [3.445, 2.1, 19.291], [1.797, 0.738, 21.84], [10.528, 2.396, 19.184], [9.008, 1.005, 19.644], [1.797, 7.348, 23.3], [8.837, -0.116, 17.875], [1.797, 4.547, 23.358], [1.751, 9.95, 18.219], [10.672, 0.81, 14.545], [6.992, 7.911, 14.445], [7.047, 4.87, 21.537], [8.8, 7.354, 23.296], [7.042, 2.15, 21.358], [3.548, 4.867, 21.544], [10.646, 7.378, 19.284], [8.797, 5.988, 21.823], [1.862, 3.41, 19.18], [5.298, 4.551, 23.359], [5.084, 8.438, 18.566], [3.546, 8.645, 22.933], [0.669, 3.447, 14.517], [8.711, 5.002, 17.618], [1.792, 2.104, 23.315], [5.297, 6.238, 19.76], [3.654, 7.765, 14.75], [8.809, 3.547, 19.196], [7.049, 7.4, 21.344], [8.628, 10.104, 16.002], [3.482, 0.568, 17.884], [8.773, 5.066, 15.639], [5.145, 5.195, 15.26], [1.771, 6.089, 19.582], [5.3, 7.354, 23.296], [6.89, 3.953, 17.562], [6.913, 2.594, 19.126], [3.547, 10.122, 21.549], [7.341, 6.536, 17.394], [5.315, 1.027, 19.786], [5.297, 5.986, 21.823], [1.728, 4.982, 17.669], [5.168, 8.185, 13.533], [10.572, 5.797, 14.135], [7.653, 9.873, 14.347], [10.343, 9.028, 18.221], [5.601, 10.161, 14.01], [4.49, 7.085, 11.93], [9.802, 2.438, 13.302], [3.633, 5.65, 17.777], [1.965, 8.604, 19.618], [8.994, 4.274, 12.806], [10.6, 3.548, 17.289], [1.756, 6.269, 15.844], [4.121, 4.933, 12.933], [2.667, 8.304, 17.241], [7.029, 5.963, 15.107], [1.322, 8.906, 15.098], [10.488, 6.105, 17.764], [5.532, 10.338, 18.085], [4.537, 1.348, 14.365]]}, "run_times": ["melt and quench of 2 cells with the learned potential PET-MAD, 64 runs (163 atoms): 2,027 to 4,912 s each on 4 vCPUs (AMD EPYC, Intel Xeon).", "r²SCAN relaxation, 127 runs (163 atoms): 136 to 1,043 s each on 16 vCPUs (AMD EPYC, Intel Xeon).", "HSE06 single point, 4 runs (163 atoms): 420 to 833 s each on 16 vCPUs (AMD EPYC, Intel Xeon)."]}